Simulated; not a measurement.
{"formula": "Cs2Ce2SeS3", "space_group": "P3m1", "property": "a calculation that gave no result", "of": {"calculation": "an absorption spectrum", "settings": {"gap": "HSE06", "wavelength": 589, "thickness": 500}}, "method": {"name": "an absorption spectrum, for the crystal as relaxed in r²SCAN+rVV10", "program": "dft"}, "notes": ["The remaining notes are on the crystal's structure and ground state.", "r²SCAN leaves the 4f electron of trivalent Ce at the Fermi level, which can make an insulator a metal. A partly filled 4f shell has several states in r²SCAN, and a calculation can end in one that is up to 0.1 eV per atom above the lowest.", "Beside the open 4f shell of trivalent Ce, Eu or Yb, the gap in r²SCAN+rVV10 usually opens at the 4f levels, and was 4 to 8 times too narrow in our tests on five oxides.", "r²SCAN+rVV10 can choose the wrong magnetic order, or give one to a crystal that really has none."], "structure": {"cell": {"a": 4.289, "c": 16.176}, "sites": [["Cs", "1a", 0, 0, 0], ["Cs", "1b", "1/3", "2/3", 0.4924], ["Ce", "1c", "2/3", "1/3", 0.246], ["Ce", "1c", "2/3", "1/3", 0.7538], ["Se", "1a", 0, 0, 0.6514], ["S", "1a", 0, 0, 0.3379], ["S", "1b", "1/3", "2/3", 0.1536], ["S", "1b", "1/3", "2/3", 0.8452]], "relaxed_in": "r²SCAN+rVV10", "starting_structure": "a calculated one from the Open Quantum Materials Database"}, "ground_state": {"method": "r²SCAN+rVV10", "program": "dft", "energy_above_hull_meV_per_atom": 2, "magnetic_order": "ferrimagnetic"}, "notes_on_the_results": {"notes": ["The electrons settled in another state when the spectrum was calculated.", "The remaining notes are on the crystal's structure and ground state.", "Its opposed Ce moments are equal, as in an antiferromagnet, and it counts as ferrimagnetic only because no symmetry relates their sites."]}, "run_times": {"this_calculation": ["r²SCAN+rVV10 single point with independent-particle optics (8 atoms, 288 k-points, 69 empty bands, k·p interpolation between the k-points, spin-polarised): 4.8 min on 16 vCPUs (AMD EPYC)."]}}